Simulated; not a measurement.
{"formula": "Zn2In2S5", "space_group": "R3m", "property": "an insulator's band gap by Slater's half-occupation idea, a semilocal stand-in for GW", "method": {"name": "the DFT-1/2 method, starting from the crystal as relaxed in r²SCAN+rVV10", "program": "VASP 6.6.1; Quantum ESPRESSO 7.5 for the free atoms' tabulated potentials", "run_in": "PBEsol-1/2", "in_general": "Ferreira, Marques and Teles's method (2008) adds to PBEsol the change in an atom's potential on losing half an electron, cut off to give the widest gap. It is self-consistent, without spin–orbit coupling. Against Tran and Blaha's measured gaps (2017), ours average 0.3 eV too wide for 32 semiconductors (at worst 1.0), and too narrow for five wide-gap oxides (0.5), seven wide-gap halides (1.0), and copper(I) oxide and halides (0.9). Quantum ESPRESSO's atomic code gives that change in the potential, and VASP the levels. Our own scripts trim the change, add it to the PAW data, choose the shells and radii, and find the band edges.", "caveats": ["Its base functional and its rule for d shells were kept here partly because the alternatives overshot measured gaps further, and this crystal may have been among those compared."]}, "structure": {"cell": {"a": 3.864, "c": 45.492}, "sites": [["Zn", "3a", 0, 0, 0], ["Zn", "3a", 0, 0, 0.1691], ["In", "3a", 0, 0, 0.407], ["In", "3a", 0, 0, 0.585], ["S", "3a", 0, 0, 0.0961], ["S", "3a", 0, 0, 0.2233], ["S", "3a", 0, 0, 0.3522], ["S", "3a", 0, 0, 0.4886], ["S", "3a", 0, 0, 0.951]], "relaxed_in": "r²SCAN+rVV10", "starting_structure": "a calculated one from the Materials Project"}, "values": {"band_gap_in_PBEsol-1/2_in_eV": 1.14, "excess_of_the_least_direct_gap_over_the_band_gap_in_PBEsol-1/2_in_eV": 0.13}, "notes_on_the_results": {"notes": ["Band gap in PBEsol-1/2, by VASP, on the structure that r²SCAN+rVV10 gave: 1.14 eV, indirect, from a point near k = (0.16, 0.14, 1.47) to Γ. The least direct gap is 1.27 eV, at Γ. Here k is in the reciprocal axes of the conventional cell.", "In plain PBEsol, the valence top's projection on the atoms' orbitals is 72% S p and 18% Zn d. Zn 3d came to hold a quarter of it once another shell had been corrected. Half an electron was taken from each of S 3p and Zn 3d.", "The radii were scanned on a coarser k-mesh, where plain PBEsol gives a gap of 0.11 eV. With S 3p's potential cut off at 1.84, 2.15 and 2.52 Å, the gap is 1.15, 1.17 and 0.94 eV, against 0.59 without it, so 2.01 Å was taken, at the peak of a curve through those. With Zn 3d's potential cut off at 2.29 and 2.68 Å, the gap is 0.95 and 1.19 eV, against 0.15 without it, so 2.68 Å was taken, though that is the largest radius that was tried.", "With the correction, the projection is 86% S p at the valence top, and 31% S s, 31% Zn s, 16% S p and 16% In s at the conduction bottom.", "Band gap in r²SCAN+rVV10 itself, by our DFT code in the ground state: 0.37 eV, direct, at Γ."]}, "run_times": {"this_calculation": ["VASP, PBEsol-1/2 ground state and band-edge search, with the coarser runs that choose the correction (9 atoms, 121 k-points): 4.9 min on 16 vCPUs (AMD EPYC)."]}}